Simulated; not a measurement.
{"formula": "TiMnSn", "space_group": "P6_3/mmc", "property": "plasma frequency and Fermi velocity", "method": {"name": "r²SCAN", "program": "The DFT code and BoltzTraP2 26.3.1", "known_error": "In our tests on 28 metals, its plasma frequencies missed the measured ones by 13% in the median and were mostly too high, most of all in the magnets Fe and FeSn, at 1.7 and 2.6 times the measured."}, "notes": ["BoltzTraP2 interpolated the bands from 317 irreducible k-points. The sums over the Fermi surface are at 300 K, without spin–orbit coupling. The plasma frequency is Drude's, unscreened. All electrons are taken to have one mean free path λ, which isn't calculated. Correlations that make electrons heavier are left out.", "These are the figures of the magnetic order that is given, and can change much with that order.", "The remaining notes are on the crystal's structure and ground state.", "r²SCAN can give a metal moments that are too large, or that the real one lacks, and can choose the wrong order.", "r²SCAN's large moments on Mn made several metals' volumes over 5% too large in our tests."], "values": {"plasma_frequency_eV": 4.22, "rms_fermi_velocity_1e5_m_per_s": 4.52, "resistivity_times_mean_free_path_1e-16_ohm_m2": 13.8, "lowest_plasma_frequency_eV": 3.42, "highest_plasma_frequency_eV": 5.47, "resistivity_times_mean_free_path_along_best_axis_1e-16_ohm_m2": 9.66, "resistivity_times_mean_free_path_along_worst_axis_1e-16_ohm_m2": 17.6, "spin_polarisation_of_current_percent": 34}, "structure": {"cell": {"a": 4.603, "c": 5.764}, "sites": [["Ti", "2a", 0, 0, 0], ["Mn", "2c", "1/3", "2/3", 0.25], ["Sn", "2d", "1/3", "2/3", 0.75]], "relaxed_in": "r²SCAN", "starting_structure": "a calculated one from the Alexandria database"}, "ground_state": {"method": "r²SCAN", "program": "dft", "energy_above_hull_meV_per_atom": 0, "magnetic_order": "ferrimagnetic"}, "notes_on_the_results": {"notes": ["The plasma frequency is 3.42 eV in the ab plane and 5.47 along c, with a root mean square of 4.22.", "The resistivity times λ is 17.6 × 10⁻¹⁶ Ω m² in the ab plane and 9.66 along c, with a harmonic mean of 13.8.", "The mean plasma frequency is 3.46 eV for the majority spin and 2.42 eV for the minority spin, which add in squares. In these sums the two spins have 0.23 and 0.36 states per eV and atom, with root-mean-square velocities of 5.93 and 3.32 × 10⁵ m/s. With one relaxation time, the current's spin polarisation is 34%, in favour of the majority spin.", "The remaining notes are on the crystal's structure and ground state.", "The crystal's relaxation began in space group Pnma with 12 atoms in the primitive cell, and ended within 0.03 Å of the higher symmetry of space group P6_3/mmc."]}, "run_times": {"this_property": ["r²SCAN single point with band energies, 3 runs (6 atoms, 1,008 k-points, spin-polarised): from 10 s (bands at 317 k-points) to 26 s (bands at 320 k-points) on 16 vCPUs, summing to 58 s.", "BoltzTraP2, band interpolation and Boltzmann transport, 2 runs (6 atoms): 10 s (9 bands, 124 irreducible k-points) and 13 s (11 bands, 317 irreducible k-points) on 4 vCPUs (Intel Xeon).", "Together these used 17 vCPU-minutes."]}}